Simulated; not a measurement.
{"formula": "Cu2Ga3", "space_group": "C2/c", "property": "plasma frequency and Fermi velocity", "method": {"name": "r²SCAN", "program": "The DFT code and BoltzTraP2 26.3.1", "known_error": "In our tests on 28 metals, its plasma frequencies missed the measured ones by 13% in the median and were mostly too high, most of all in the magnets Fe and FeSn, at 1.7 and 2.6 times the measured."}, "notes": ["BoltzTraP2 interpolated the bands from 2807 irreducible k-points. The sums over the Fermi surface are at 300 K, without spin–orbit coupling. The plasma frequency is Drude's, unscreened. All electrons are taken to have one mean free path λ, which isn't calculated. Correlations that make electrons heavier are left out."], "values": {"plasma_frequency_eV": 6.44, "rms_fermi_velocity_1e5_m_per_s": 9.03, "resistivity_times_mean_free_path_1e-16_ohm_m2": 11.3, "lowest_plasma_frequency_eV": 6.2, "highest_plasma_frequency_eV": 6.88, "resistivity_times_mean_free_path_along_best_axis_1e-16_ohm_m2": 9.96, "resistivity_times_mean_free_path_along_worst_axis_1e-16_ohm_m2": 12.2}, "structure": {"cell": {"a": 12.064, "b": 4.277, "c": 6.934, "beta": 123.43}, "sites": [["Cu", "8f", 0.0791, 0.1824, 0.1729], ["Ga", "4e", 0, 0.692, 0.25], ["Ga", "8f", 0.1776, 0.3091, 0.6049]], "relaxed_in": "r²SCAN", "starting_structure": "a calculated one from the Alexandria database"}, "ground_state": {"method": "r²SCAN", "program": "dft", "energy_above_hull_meV_per_atom": 58, "magnetic_order": "none"}, "notes_on_the_results": {"notes": ["The plasma frequency is 6.88 eV normal to the bc plane, 6.22 along c and 6.20 along b, with a root mean square of 6.44. On their own k-mesh, these sums have 0.29 states per eV and atom at the Fermi level.", "The resistivity times λ is 9.96 × 10⁻¹⁶ Ω m² at 9° from the normal to the bc plane, 12.1 at 9° from c and 12.2 along b, with a harmonic mean of 11.3."]}, "run_times": {"this_property": ["r²SCAN single point with band energies, 9 runs (10 atoms, 288 k-points): from 9 s (bands at 152 k-points) to 25 s (bands at 1,024 k-points) on 16 vCPUs (AMD EPYC), summing to 3.0 min.", "BoltzTraP2, band interpolation and Boltzmann transport, 4 runs (10 atoms, 6 bands): from 12 s (1,024 irreducible k-points) to 75 s (2,807 irreducible k-points) on 4 vCPUs (AMD EPYC), summing to 1.9 min.", "Together these used 55 vCPU-minutes."]}}